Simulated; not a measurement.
{"formula": "Fe9Ir3B4", "space_group": "Pm", "property": "Mössbauer parameters", "of": {"nucleus": "193Ir"}, "method": {"name": "r²SCAN", "program": "dft", "known_error": "These runs use the DFT code's usual PAW data, as the ground state did."}, "notes": ["The hyperfine field rests on the calculated magnetic order, leaves out its orbital and dipolar parts, which can be as large, and isn't given as a value. It has hardly been tested at this nucleus, and may be several times off.", "Spin–orbit coupling is left out, which can move the gradients at and beside Ir. In our tests it moved some heavy elements' by next to nothing, and Bi's in Bi₂Se₃ by over half.", "The gradients are those of the magnetic state, whose order, uneven filling of the orbitals or slight distortion can give a site a gradient or an asymmetry that the structure's symmetry forbids.", "The remaining notes are on the crystal's structure and ground state.", "r²SCAN puts the magnetic metals Cr, Fe and Co too low in energy beside many of their compounds, so one that has been made can seem unstable, most of all where that element is among its competing phases.", "r²SCAN can give a metal moments that are too large, or that the real one lacks, and can choose the wrong order."], "values": {"sites": {"Ir1": {"isomer_shift_mm_per_s": 0.2, "quadrupole_splitting_mm_per_s": 1.3, "Vzz_1e21_V_per_m2": 8.43, "asymmetry": 0.1, "Vzz_axis": "at 72° to its shortest bond (to B)", "contact_hyperfine_field_T": null}, "Ir2": {"isomer_shift_mm_per_s": -0.05, "quadrupole_splitting_mm_per_s": 1.4, "Vzz_1e21_V_per_m2": 8.94, "asymmetry": 0.29, "Vzz_axis": "at 56° to its shortest bond (to B)", "contact_hyperfine_field_T": null}, "Ir3": {"isomer_shift_mm_per_s": -0.01, "quadrupole_splitting_mm_per_s": 1.54, "Vzz_1e21_V_per_m2": 9.46, "asymmetry": 0.59, "Vzz_axis": "at 52° to its shortest bond (to B)", "contact_hyperfine_field_T": null}}, "mean_isomer_shift_mm_per_s": 0.04}, "structure": {"cell": {"a": 4.39, "b": 7.063, "c": 5.462, "beta": 90.26}, "sites": [["Fe", "1a", 0, 0, 0], ["Fe", "2c", 0.0279, 0.3001, 0.2977], ["Fe", "2c", 0.244, 0.3025, 0.8008], ["Fe", "2c", 0.5336, 0.1861, 0.1462], ["Fe", "2c", 0.7461, 0.1923, 0.658], ["Ir", "1a", 0.2583, 0, 0.5023], ["Ir", "1b", 0.5035, 0.5, 0.449], ["Ir", "1b", 0.7646, 0.5, 0.9502], ["B", "1a", 0.4616, 0, 0.8545], ["B", "1a", 0.7946, 0, 0.3627], ["B", "1b", 0.302, 0.5, 0.0933], ["B", "1b", 0.9684, 0.5, 0.592]], "relaxed_in": "r²SCAN", "starting_structure": "a calculated one from the Materials Project"}, "ground_state": {"method": "r²SCAN", "program": "dft", "energy_above_hull_meV_per_atom": 42, "magnetic_order": "ferromagnetic"}, "notes_on_the_results": {"notes": ["The parameters are for atoms at rest. Velocities are for the γ ray of 73 keV. The splitting has the sign of eQVzz, for the ground level's tabulated quadrupole moment Q of +751 mb (Stone, IAEA, INDC(NDS)-0833, 2021). A site's number counts its element's sites in the structure's order.", "At Ir1 the calculation gives a contact hyperfine field of −107.6 T, counted as positive along the crystal's net spin moment.", "At Ir2 the calculation gives a contact hyperfine field of −112.8 T, counted as positive along the crystal's net spin moment.", "At Ir3 the calculation gives a contact hyperfine field of −101.0 T, counted as positive along the crystal's net spin moment.", "By Löwdin's projections in the DFT code, Ir1's d orbitals hold 7.95 electrons, and dxy + dx²−y² − (dxz + dyz)/2 − dz² is +0.01, with z along the axis of Vzz; Ir2's d orbitals hold 7.96 electrons, and dxy + dx²−y² − (dxz + dyz)/2 − dz² is +0.03, with z along the axis of Vzz; Ir3's d orbitals hold 7.95 electrons, and dxy + dx²−y² − (dxz + dyz)/2 − dz² is +0.02, with z along the axis of Vzz. These counts move charge from anions to cations, so they compare only between sites with like neighbours, and to about 0.03 electron. A positive imbalance makes Vzz more positive, but uneven p orbitals, which aren't counted, often outweigh it.", "The isomer shift is against Ir metal, from the density at the nucleus by a straight line that is fitted to the measured shifts of 7 sites. So few sites make the known error itself unsure, and five of them are complex ions, which we calculated in salts of our own choice."]}, "run_times": {"this_property": ["r²SCAN single point with electric field gradients (16 atoms, 1,134 k-points, spin-polarised): 5.2 min on 16 vCPUs (Intel Xeon).", "r²SCAN single point with electric field gradients on a coarser k-mesh as a check (16 atoms, 504 k-points, spin-polarised): 3.1 min on 16 vCPUs (Intel Xeon).", "r²SCAN single point (16 atoms, 504 k-points, spin-polarised): 2.6 min on 16 vCPUs (AMD EPYC).", "Together these used 2.9 vCPU-hours."]}}